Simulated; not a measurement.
{"formula": "ZnSc2O4", "space_group": "Fd-3m", "property": "elastic stiffness", "method": {"name": "r²SCAN, from the stresses under strains of about 1% with the atoms relaxed, at 0 K", "program": "dft", "known_error": "In our tests of r²SCAN on semiconductors and insulators without moments, the bulk modulus was typically 6% from the measured one (167 crystals), and the shear modulus 4%, mostly too high (57)."}, "notes": ["The constants are the independent ones, in Voigt's notation.", "The first three moduli are a polycrystal's, as Hill's means of Reuss's and Voigt's bounds, and they give the sound speeds and the Debye temperature. The hydrostatic bulk modulus is a single crystal's, in the limit of zero pressure. The minimum conductivity is Cahill's estimate of what vibrations alone would carry in the same solid fully disordered, at high temperature, and isn't the crystal's.", "An elastically stable crystal can still have unstable vibrations.", "The remaining notes are on the crystal's structure and ground state.", "The gap in r²SCAN is typically 20 to 30% too narrow, by our tests."], "structure": {"origin_choice": 2, "cell": {"a": 8.727}, "sites": [["Zn", "8a", 0.125, 0.125, 0.125], ["Sc", "16d", 0.5, 0.5, 0.5], ["O", "32e", 0.2587, 0.2587, 0.2587]], "relaxed_in": "r²SCAN", "starting_structure": "a calculated one from the Open Quantum Materials Database"}, "values": {"bulk_modulus_GPa": 165, "shear_modulus_GPa": 80.2, "young_modulus_GPa": 207, "poisson_ratio": 0.29, "elastically_stable": true, "elastic_constants_GPa": {"C11": 248, "C12": 123, "C44": 95.0}, "density_g_per_cm3": 4.38, "hydrostatic_bulk_modulus_GPa": 165, "bulk_modulus_bounds_GPa": [165, 165], "shear_modulus_bounds_GPa": [78.5, 81.9], "universal_anisotropy_index": 0.22, "bulk_over_shear_modulus": 2.05, "young_moduli_along_x_y_z_GPa": [166, 166, 166], "linear_compressibilities_along_x_y_z_per_TPa": [2.02, 2.02, 2.02], "longitudinal_sound_speed_km_per_s": 7.87, "transverse_sound_speed_km_per_s": 4.28, "mean_sound_speed_km_per_s": 4.77, "debye_temperature_K": 623, "minimum_lattice_thermal_conductivity_W_per_m_K": 1.8}, "ground_state": {"method": "r²SCAN", "program": "dft", "energy_above_hull_meV_per_atom": 41, "magnetic_order": "none"}, "run_times": {"this_property": ["r²SCAN relaxation in a fixed cell for the elastic constants, 2 runs (14 atoms, 5×5×5 k-mesh, 3 steps): 16 to 17 s each on 4 vCPUs (Intel Xeon 6975P-C)."]}}